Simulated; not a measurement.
{"formula": "TmNi4Cd", "space_group": "F-43m", "property": "surface energy and work function", "of": {"face": "(1 1 0)", "termination": "half a plane of Ni, with TmNi2Cd at 1.23 Å beneath it as cut"}, "method": {"name": "r²SCAN on a slab", "program": "our DFT code", "known_error": "In our r²SCAN tests, work functions were 0.2 eV too low on average and up to 0.7 (37 faces of 16 crystals), and five elements' mean surface energies within 21% of measurement; compounds' are untested."}, "notes": ["The slab has no spin, so any moment that Ni would take up at the face is left out.", "The surface stress is rough: in our test on one face of a metal, it went from 0.8 to 1.9 N/m with the mesh and the thickness.", "The cut leaves half of one plane on each side, and a face that ends in a whole plane can have very different values.", "The cut breaks 23.7 Ni–Cd (2.86 Å), 17.8 Ni–Ni (2.43 Å), 17.8 Tm–Ni (2.87 Å) and 5.9 Tm–Cd (2.99 Å) bonds per nm², for the two new faces together.", "The slab is bare and stoichiometric. A learned potential (PET-OMat) chose its cut and starting positions, from which r²SCAN relaxed it. A reconstruction may have been missed, and no other thickness was tried.", "The remaining notes are on the crystal's structure and ground state.", "Tm is calculated as trivalent, with its 4f electrons held in the core, so their moment and levels are left out. Its PAW file is pslibrary's, regenerated with an added f projector that was set by agreement with VASP."], "caution": "The crystal's structure or ground state is in some doubt; see the notes after the results.", "structure": {"cell": {"a": 6.914}, "sites": [["Tm", "4a", 0, 0, 0], ["Ni", "16e", 0.6241, 0.6241, 0.6241], ["Cd", "4c", 0.25, 0.25, 0.25]], "relaxed_in": "r²SCAN", "starting_structure": "a calculated one from the Materials Project", "slab": {"atoms": 30, "thickness_A": 12.2, "surface_cell": {"a": 4.89, "b": 6.91, "gamma": 90.0}}}, "values": {"surface_energy_J_per_m2": 1.98, "work_function_eV": 4.11, "tensile_surface_stress_averaged_over_directions_N_per_m": 1.7, "outer_atoms_move_out_from_slab_middle_A": {"Ni": -0.26}}, "ground_state": {"method": "r²SCAN", "program": "our DFT code", "energy_above_hull_meV_per_atom": 0, "magnetic_order_without_4f_moments": "none", "kind_of_order_is_decided_in_this_method": false}, "notes_on_the_results": {"notes": ["Another cut of this face gives 1.99 J/m², as the mean of its two sides.", "The remaining notes are on the crystal's structure and ground state.", "A rougher run with a net moment of 1 μB held in the primitive cell lay 6.0 meV per atom lower, so a state with moments probably lies lower."]}, "run_times": {"this_property": ["The learned potential PET-OMat, first guess at the structure, which DFT may not use (6 atoms): 11 s on 4 vCPUs (AMD EPYC).", "The learned potential PET-OMat, screening and relaxations of candidate slabs, 3 runs (at most 96 atoms): from 35 s (1 face) to 2.9 min (7 faces) on 16 vCPUs (AMD EPYC), summing to 4.2 min.", "Our DFT code, r²SCAN relaxation in a fixed cell, 7 runs (cell with vacuum, 4 steps): from 17 s (18 atoms, 64 k-points) to 1.9 min (36 atoms, 40 k-points) on 16 vCPUs (AMD EPYC), summing to 7.0 min.", "Our DFT code, r²SCAN single point, 9 runs: from 23 s (18 atoms, 144 k-points, cell with vacuum) to 2.1 min (36 atoms, 84 k-points, cell with vacuum) on 16 vCPUs (AMD EPYC), summing to 11 min.", "Our DFT code, r²SCAN single point, 3 runs (6 atoms): from 96 s (2,448 k-points) to 2.0 min (2,592 k-points) on 4 vCPUs (AMD EPYC), summing to 5.4 min.", "Together these used 6.3 vCPU-hours.", "These runs were for 7 cuts of its faces together."]}}